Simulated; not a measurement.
{"formula": "ScWN3", "space_group": "R3c", "property": "Pockels effect", "method": {"name": "r²SCAN perturbation theory for χ⁽²⁾, the Raman tensors, the Born charges and the vibrations at Γ, in a clamped cell at 0 K and at low optical frequency", "program": "The DFT code, with our own scripts for combining those by Veithen, Gonze and Ghosez's formula", "known_error": "In our tests on ten bulk crystals with gaps over 1.5 eV in r²SCAN, a main entry was typically 16% from the measured one and 0.6 to 1.3 times it, but three or four times off against films of AlN and GaN, and other entries were rougher."}, "notes": ["r is in Voigt's notation, with x along a and z along c. Symmetry gives the entries that aren't listed, and all change sign in the inverted crystal.", "Each largest value is over all polarisations of the light and directions of the field. The field's sense, which isn't given, is the one that makes r positive, and its parts' signs follow that.", "A field E changes the refractive index n by −n³rE/2.", "A direction in square brackets is a lattice vector's.", "The values leave out spin–orbit coupling.", "The remaining notes are on the crystal's structure and ground state.", "The gap in r²SCAN is typically 20 to 30% too narrow, by our tests.", "With spin–orbit coupling a gap in r²SCAN is usually too narrow, so it needn't be nearer the real one than the gap without."], "caution": "The crystal's structure or ground state is in some doubt; see the notes after the results.", "structure": {"cell": {"a": 5.318, "c": 14.16}, "sites": [["Sc", "6a", 0, 0, 0], ["W", "6a", 0, 0, 0.2207], ["N", "18b", 0.0545, 0.3402, 0.2782]], "relaxed_in": "r²SCAN", "starting_structure": "a calculated one from the Alexandria database"}, "values": {"largest_r_pm_per_V": 14.0, "largest_n3r_pm_per_V": 442, "largest_n3r_over_the_permittivity_along_the_field_pm_per_V": 16.2, "of_the_largest_r": {"light_polarised": "at θ = 25° from z and φ = −30° from x", "field": "along [1 −1 1]", "electrons_part_pm_per_V": 3.37, "ions_part_pm_per_V": 10.7, "clamped_permittivity_along_the_field": 42.3, "vibrations_that_give_most": [{"frequency_cm-1": 339, "part_pm_per_V": 5.73, "kinetic_energy": "89% on N"}, {"frequency_cm-1": 183, "part_pm_per_V": 2.9, "kinetic_energy": "41% on N, 35% on Sc and 24% on W"}, {"frequency_cm-1": 777, "part_pm_per_V": 1.62, "kinetic_energy": "99% on N"}]}, "of_the_largest_n3r": {"light_polarised": "at θ = 44° from z and φ = −30° from x", "field": "at θ = 48° from z and φ = −30° from x", "refractive_index": 3.227, "r_pm_per_V": 13.2, "electrons_part_pm_per_V": 1.78, "ions_part_pm_per_V": 11.4, "vibrations_that_give_most": [{"frequency_cm-1": 183, "part_pm_per_V": 5.42, "kinetic_energy": "41% on N, 35% on Sc and 24% on W"}, {"frequency_cm-1": 339, "part_pm_per_V": 3.45, "kinetic_energy": "89% on N"}]}, "of_the_largest_n3r_over_the_permittivity": {"light_polarised": "along c", "field": "along c", "refractive_index": 3.006, "r_pm_per_V": 13.7, "electrons_part_pm_per_V": 4.69, "ions_part_pm_per_V": 9.05, "clamped_permittivity_along_the_field": 23.0, "vibrations_that_give_most": [{"frequency_cm-1": 339, "part_pm_per_V": 7.77, "kinetic_energy": "89% on N"}, {"frequency_cm-1": 777, "part_pm_per_V": 2.12, "kinetic_energy": "99% on N"}]}, "r_pm_per_V": {"r33": 13.7, "r51": 9.64, "r13": 3.49, "r22": 0.39}, "electrons_parts_pm_per_V": {"r33": 4.69, "r51": 0.38, "r13": 0.27, "r22": -0.5}, "ions_parts_pm_per_V": {"r33": 9.05, "r51": 9.27, "r13": 3.22, "r22": 0.89}, "refractive_indices_for_light_polarised": {"across c": 3.521, "along c": 3.006}}, "ground_state": {"method": "r²SCAN", "program": "dft", "energy_above_hull_meV_per_atom": 49, "magnetic_order": "none"}, "notes_on_the_results": {"notes": ["The electrons' response keeps r²SCAN's own gap, which is about 1.9 eV on its k-mesh, though a mesh can miss the band edges. The cell is clamped, as above its acoustic resonances, so the part that a piezoelectric strain adds is left out.", "The remaining notes are on the crystal's structure and ground state.", "In a separate calculation of its elastic constants at 0 K, a strain lowered the structure's energy, so it came out mechanically unstable. These values are for it undistorted."]}, "run_times": {"this_property": ["r²SCAN DFPT Raman tensors and χ⁽²⁾ with their ground state (10 atoms, 5×5×5 k-mesh, 7×7×7 k-mesh for the density and further k-points of its own for the field's response): 60 s on 16 vCPUs (AMD EPYC).", "r²SCAN DFPT Γ-point phonons, permittivity and Born charges with their ground state (10 atoms, 5×5×5 k-mesh, further k-points of its own for the field's response): 23 s on 16 vCPUs (AMD EPYC).", "Together these used 22 vCPU-minutes."]}}